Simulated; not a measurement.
{"series": "The Ag–Sc system: Hall coefficients", "what_changes": "the structure, and the share of Sc where the formulas differ", "about": "These values are gathered from the members' own records, and the series may have further members that aren't given here. A pair of members is compared in the methods that have both. The methods disagree on it if two put it in opposite orders, each by more than any stated margin, and it's otherwise too close to tell if one is within that margin. Signs are counted likewise. A percentage is null where the mean size is within the margin. Agreement between methods doesn't show that they're right.", "quantities": [{"quantity": "the mean weak-field Hall coefficient at 295 K, for equal mean free paths, in 1e-10 m³/C", "methods_and_checks": ["Plane-wave PAW DFT, on perfect crystals at zero pressure, some of which may really be disordered, or stable only at another pressure or temperature. The main method is r²SCAN. Every method takes the main one's 0 K lattice. The transport is semiclassical, and the scattering isn't calculated: all states are assumed to have equal paths. The mean is a third of the Hall tensor's trace, and is negative for electrons. Our Hall coefficients missed their lab check, which was fixed beforehand for equal paths. In 15 nonmagnetic compounds at room temperature, two of them silicides and none an aluminide, the main method's differed from the measured ones by a median 59%, with one sign wrong, and 5 of 14 elements' signs were wrong too. For equal times the compounds' differed by 57%, with no sign wrong. With the phonons' own scattering they differed by 39%, with no sign wrong, in the 14 that gave a value. Most of the measurements are of films or were read off figures, and three doubtful ones were left out. Other studies of three of our worst misses, which we looked for only afterwards, differ from those used by up to tenfold and lie nearer to ours, so these figures may overstate our errors up to twofold."], "members": [{"member": "ScAg4 (I4/m)", "note": "For a field along at least one axis, the Hall coefficient's sign depends on the scattering.", "r²SCAN": 2.66, "PBEsol": 2.64, "LAK": 2.84, "HSE06": 2.48, "r²SCAN with spin–orbit coupling": 2.69}, {"member": "ScAg2 (I4/mmm)", "note": "The mean Hall coefficient's sign depends on the scattering: r²SCAN's for equal paths is the opposite of that for equal times and the phonons' own scattering in r²SCAN, PBEsol and RPBE, and so may be wrong.", "r²SCAN": 0.031, "PBEsol": -0.017, "LAK": -0.031, "HSE06": -0.038, "r²SCAN with spin–orbit coupling": 0.031}, {"member": "ScAg (Pm-3m)", "note": "In HSE06 the program warned of a possible lower state, with a gap or unpaired spins, though true metals can get that warning too. None was searched for.", "r²SCAN": 0.524, "PBEsol": 0.374, "LAK": 0.55, "HSE06": 0.554, "r²SCAN with spin–orbit coupling": 0.499}], "agreement": {"margin": 0.05, "all methods": {"on_each_member's_sign": {"agree": 2, "disagree": 0, "too_close_to_tell": 1}, "on_each_pair's_order": {"agree": 3, "disagree": 0}}, "PBEsol against r²SCAN": {"on_each_member's_sign": {"agree": 2, "disagree": 0, "too_close_to_tell": 1}, "on_each_pair's_order": {"agree": 3, "disagree": 0}, "mean_difference": -0.0727, "mean_absolute_difference_as_percent_of_the_mean_size": 6.8, "mean_absolute_difference_in_changes_between_members_as_percent_of_their_mean_size": 4.9}, "LAK against r²SCAN": {"on_each_member's_sign": {"agree": 2, "disagree": 0, "too_close_to_tell": 1}, "on_each_pair's_order": {"agree": 3, "disagree": 0}, "mean_difference": 0.048, "mean_absolute_difference_as_percent_of_the_mean_size": 8.3, "mean_absolute_difference_in_changes_between_members_as_percent_of_their_mean_size": 9.2}, "HSE06 against r²SCAN": {"on_each_member's_sign": {"agree": 2, "disagree": 0, "too_close_to_tell": 1}, "on_each_pair's_order": {"agree": 3, "disagree": 0}, "mean_difference": -0.073, "mean_absolute_difference_as_percent_of_the_mean_size": 8.7, "mean_absolute_difference_in_changes_between_members_as_percent_of_their_mean_size": 8.0}, "r²SCAN with spin–orbit coupling against r²SCAN": {"on_each_member's_sign": {"agree": 2, "disagree": 0, "too_close_to_tell": 1}, "on_each_pair's_order": {"agree": 3, "disagree": 0}, "mean_difference": 0.00167, "mean_absolute_difference_as_percent_of_the_mean_size": 1.7, "mean_absolute_difference_in_changes_between_members_as_percent_of_their_mean_size": 2.1}}}, {"quantity": "the mean weak-field Hall coefficient at 295 K, for equal relaxation times, in 1e-10 m³/C", "methods_and_checks": ["Plane-wave PAW DFT, on perfect crystals at zero pressure, some of which may really be disordered, or stable only at another pressure or temperature. The main method is r²SCAN. Every method takes the main one's 0 K lattice. The transport is semiclassical, and the scattering isn't calculated: all states are assumed to have equal times. The mean is a third of the Hall tensor's trace, and is negative for electrons. Our Hall coefficients missed their lab check, which was fixed beforehand for equal paths. In 15 nonmagnetic compounds at room temperature, two of them silicides and none an aluminide, the main method's differed from the measured ones by a median 59%, with one sign wrong, and 5 of 14 elements' signs were wrong too. For equal times the compounds' differed by 57%, with no sign wrong. With the phonons' own scattering they differed by 39%, with no sign wrong, in the 14 that gave a value. Most of the measurements are of films or were read off figures, and three doubtful ones were left out. Other studies of three of our worst misses, which we looked for only afterwards, differ from those used by up to tenfold and lie nearer to ours, so these figures may overstate our errors up to twofold."], "members": [{"member": "ScAg4 (I4/m)", "note": "For a field along at least one axis, the Hall coefficient's sign depends on the scattering.", "r²SCAN": 0.435, "PBEsol": -0.02, "LAK": 0.495, "HSE06": 0.409, "r²SCAN with spin–orbit coupling": 0.277}, {"member": "ScAg2 (I4/mmm)", "note": "The mean Hall coefficient's sign depends on the scattering: r²SCAN's for equal paths is the opposite of that for equal times and the phonons' own scattering in r²SCAN, PBEsol and RPBE, and so may be wrong.", "r²SCAN": -1.69, "PBEsol": -1.58, "LAK": -1.64, "HSE06": -2.09, "r²SCAN with spin–orbit coupling": -1.64}, {"member": "ScAg (Pm-3m)", "note": "In HSE06 the program warned of a possible lower state, with a gap or unpaired spins, though true metals can get that warning too. None was searched for.", "r²SCAN": 0.454, "PBEsol": 0.479, "LAK": 0.454, "HSE06": 0.394, "r²SCAN with spin–orbit coupling": 0.445}], "agreement": {"margin": 0.05, "all methods": {"on_each_member's_sign": {"agree": 2, "disagree": 0, "too_close_to_tell": 1}, "on_each_pair's_order": {"agree": 2, "disagree": 0, "too_close_to_tell": 1}}, "PBEsol against r²SCAN": {"on_each_member's_sign": {"agree": 2, "disagree": 0, "too_close_to_tell": 1}, "on_each_pair's_order": {"agree": 2, "disagree": 0, "too_close_to_tell": 1}, "mean_difference": -0.107, "mean_absolute_difference_as_percent_of_the_mean_size": 22.9, "mean_absolute_difference_in_changes_between_members_as_percent_of_their_mean_size": 26.4}, "LAK against r²SCAN": {"on_each_member's_sign": {"agree": 3, "disagree": 0}, "on_each_pair's_order": {"agree": 2, "disagree": 0, "too_close_to_tell": 1}, "mean_difference": 0.0367, "mean_absolute_difference_as_percent_of_the_mean_size": 4.3, "mean_absolute_difference_in_changes_between_members_as_percent_of_their_mean_size": 2.8}, "HSE06 against r²SCAN": {"on_each_member's_sign": {"agree": 3, "disagree": 0}, "on_each_pair's_order": {"agree": 2, "disagree": 0, "too_close_to_tell": 1}, "mean_difference": -0.162, "mean_absolute_difference_as_percent_of_the_mean_size": 18.8, "mean_absolute_difference_in_changes_between_members_as_percent_of_their_mean_size": 17.4}, "r²SCAN with spin–orbit coupling against r²SCAN": {"on_each_member's_sign": {"agree": 3, "disagree": 0}, "on_each_pair's_order": {"agree": 2, "disagree": 0, "too_close_to_tell": 1}, "mean_difference": -0.039, "mean_absolute_difference_as_percent_of_the_mean_size": 8.4, "mean_absolute_difference_in_changes_between_members_as_percent_of_their_mean_size": 9.7}}}, {"quantity": "the mean weak-field Hall coefficient at 295 K, for the phonons' own scattering, in 1e-10 m³/C", "methods_and_checks": ["Plane-wave PAW DFT, on perfect crystals at zero pressure, some of which may really be disordered, or stable only at another pressure or temperature. The main method is r²SCAN. The linearised Boltzmann equation was solved at 295 K, at each functional's own 0 K lattice and without spin–orbit coupling, with harmonic phonons and their couplings from density-functional perturbation theory. It leaves out thermal expansion, anharmonicity, defects and all other scattering. The mean is a third of the Hall tensor's trace, and is negative for electrons. Our Hall coefficients missed their lab check, which was fixed beforehand for equal paths. In 15 nonmagnetic compounds at room temperature, two of them silicides and none an aluminide, the main method's differed from the measured ones by a median 59%, with one sign wrong, and 5 of 14 elements' signs were wrong too. For equal times the compounds' differed by 57%, with no sign wrong. With the phonons' own scattering they differed by 39%, with no sign wrong, in the 14 that gave a value. Most of the measurements are of films or were read off figures, and three doubtful ones were left out. Other studies of three of our worst misses, which we looked for only afterwards, differ from those used by up to tenfold and lie nearer to ours, so these figures may overstate our errors up to twofold."], "members": [{"member": "ScAg4 (I4/m)", "r²SCAN": 1.01}, {"member": "ScAg2 (I4/mmm)", "r²SCAN": -1.11, "PBEsol": -0.962, "RPBE": -1.28}, {"member": "ScAg (Pm-3m)", "note": "In HSE06 the program warned of a possible lower state, with a gap or unpaired spins, though true metals can get that warning too. None was searched for.", "r²SCAN": 0.639, "PBEsol": 0.475, "RPBE": 0.551}], "agreement": {"margin": 0.05, "all methods": {"on_each_member's_sign": {"agree": 2, "disagree": 0}, "on_each_pair's_order": {"agree": 1, "disagree": 0}}, "PBEsol against r²SCAN": {"on_each_member's_sign": {"agree": 2, "disagree": 0}, "on_each_pair's_order": {"agree": 1, "disagree": 0}, "mean_difference": -0.008, "mean_absolute_difference_as_percent_of_the_mean_size": 17.8, "mean_absolute_difference_in_changes_between_members_as_percent_of_their_mean_size": 17.8}, "RPBE against r²SCAN": {"on_each_member's_sign": {"agree": 2, "disagree": 0}, "on_each_pair's_order": {"agree": 1, "disagree": 0}, "mean_difference": -0.129, "mean_absolute_difference_as_percent_of_the_mean_size": 14.8, "mean_absolute_difference_in_changes_between_members_as_percent_of_their_mean_size": 4.7}}}, {"quantity": "the transverse magnetoresistance at 295 K, in 10 T and for a path of 10 nm, in %", "methods_and_checks": ["Plane-wave PAW DFT, on perfect crystals at zero pressure, some of which may really be disordered, or stable only at another pressure or temperature. The main method is r²SCAN. Every method takes the main one's 0 K lattice. The transport is semiclassical, and the scattering isn't calculated: all states are assumed to have equal paths. It's a mean over three axes at right angles, and has no lab check."], "members": [{"member": "ScAg4 (I4/m)", "r²SCAN": 1.2, "PBEsol": 1.2, "LAK": 1.2, "HSE06": 1.2, "r²SCAN with spin–orbit coupling": 1.1}, {"member": "ScAg2 (I4/mmm)", "r²SCAN": 0.43, "PBEsol": 0.47, "LAK": 0.4, "HSE06": 0.41, "r²SCAN with spin–orbit coupling": 0.42}, {"member": "ScAg (Pm-3m)", "note": "In HSE06 the program warned of a possible lower state, with a gap or unpaired spins, though true metals can get that warning too. None was searched for.", "r²SCAN": 0.96, "PBEsol": 0.97, "LAK": 1.0, "HSE06": 1.0, "r²SCAN with spin–orbit coupling": 0.86}], "agreement": {"margin": 0.01, "all methods": {"on_each_member's_sign": {"agree": 3, "disagree": 0}, "on_each_pair's_order": {"agree": 3, "disagree": 0}}, "PBEsol against r²SCAN": {"on_each_member's_sign": {"agree": 3, "disagree": 0}, "on_each_pair's_order": {"agree": 3, "disagree": 0}, "mean_difference": 0.0167, "mean_absolute_difference_as_percent_of_the_mean_size": 1.9, "mean_absolute_difference_in_changes_between_members_as_percent_of_their_mean_size": 5.2}, "LAK against r²SCAN": {"on_each_member's_sign": {"agree": 3, "disagree": 0}, "on_each_pair's_order": {"agree": 3, "disagree": 0}, "mean_difference": 0.00333, "mean_absolute_difference_as_percent_of_the_mean_size": 2.7, "mean_absolute_difference_in_changes_between_members_as_percent_of_their_mean_size": 9.1}, "HSE06 against r²SCAN": {"on_each_member's_sign": {"agree": 3, "disagree": 0}, "on_each_pair's_order": {"agree": 3, "disagree": 0}, "mean_difference": 0.00667, "mean_absolute_difference_as_percent_of_the_mean_size": 2.3, "mean_absolute_difference_in_changes_between_members_as_percent_of_their_mean_size": 7.8}, "r²SCAN with spin–orbit coupling against r²SCAN": {"on_each_member's_sign": {"agree": 3, "disagree": 0}, "on_each_pair's_order": {"agree": 3, "disagree": 0}, "mean_difference": -0.07, "mean_absolute_difference_as_percent_of_the_mean_size": 8.1, "mean_absolute_difference_in_changes_between_members_as_percent_of_their_mean_size": 11.7}}}]}